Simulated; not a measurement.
{"formula": "CoSbS", "space_group": "P2_13", "property": "second-order optical susceptibility", "method": {"name": "r²SCAN perturbation theory to third order, for the electrons at low frequency with the ions held", "program": "The DFT code, with our own scripts for the figures over directions", "known_error": "In our tests on CdTe, ZnGeP₂, GaAs and ZnO, whose gaps in r²SCAN are under 1.5 eV, the largest entries were 1.2, 1.2, 1.35 and 3.2 times those measured with infrared light (ZnO's by Zu et al., arXiv:2304.14532), and a smaller entry was far rougher."}, "notes": ["The response has local fields but no excitons, and keeps r²SCAN's own gap, which is about 0.9 eV on its k-mesh, though a mesh can miss the band edges.", "d is half of χ⁽²⁾, in Voigt's notation with x, y and z along a, b and c. Symmetry, and Kleinman's at low frequency, gives the entries that aren't listed, and all change sign in the inverted crystal.", "A powder's d is Kurtz and Perry's root mean square over orientations, which ignores phase matching. The largest d is a size, without its sign.", "A direction in square brackets is a lattice vector's.", "The values leave out spin–orbit coupling.", "The remaining notes are on the crystal's structure and ground state.", "A real form can lie above another if it is made at high pressure or temperature. DFT can also misrank two forms, as r²SCAN puts rutile above anatase, and hcp Co above bcc."], "caution": "The crystal's structure or ground state is in some doubt; see the notes after the results.", "values": {"powder_d_pm_per_V": 48.4, "largest_d_with_pump_and_harmonic_polarised_alike_pm_per_V": 66.1, "light_polarised_for_that_d": "along [111]", "d_pm_per_V": {"d14": -57.2}, "refractive_index": 4.55, "miller_ratio_pm_per_V": 0.006}, "structure": {"cell": {"a": 5.832}, "sites": [["Co", "4a", 0.017, 0.017, 0.017], ["Sb", "4a", 0.3734, 0.3734, 0.3734], ["S", "4a", 0.6216, 0.6216, 0.6216]], "relaxed_in": "r²SCAN", "starting_structure": "a calculated one from the Materials Project"}, "ground_state": {"method": "r²SCAN", "program": "dft", "energy_above_hull_meV_per_atom": 21, "magnetic_order": "none"}, "notes_on_the_results": {"notes": ["Miller's ratio is the powder's d over the cube of the mean linear susceptibility. The run bounds its own numerical error at 0.40 pm/V in an entry of d.", "The remaining notes are on the crystal's structure and ground state.", "The crystal lies 21 meV per atom above another structure of this formula, a measured one (COD 9004094) in space group Pbca.", "Without spin–orbit coupling, a narrow gap in r²SCAN of a compound of Sb, Te, Hg or Tl can be too wide as well as too narrow."]}, "run_times": {"this_property": ["r²SCAN DFPT Raman tensors and χ⁽²⁾ with their ground state (12 atoms, 4×4×4 k-mesh, 7×7×7 k-mesh for the density and further k-points of its own for the field's response): 2.1 min on 16 vCPUs (Intel Xeon)."]}}